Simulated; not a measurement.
{"series": "recombinative desorption, as the reaction changes (crystal: Si₀.₂₅Ge₀.₇₅; face: (001)-2×1; cover of the other sites: H; site: the two atoms of one dimer; strain: that of growth on Si)", "what_changes": "the reaction", "about": "These values are gathered from the members' own records, and the series may have further members that aren't given here. A pair of members is compared in the methods that have both. The methods disagree on it if two put it in opposite orders, each by more than any stated margin, and it's otherwise too close to tell if one is within that margin. Signs are counted likewise. A percentage is null where the mean size is within the margin. Agreement between methods doesn't show that they're right.", "quantities": [{"quantity": "the largest rise on the whole way from the reactants to the products, any desorption included, in eV", "methods_and_checks": ["Plane-wave PAW DFT on slabs in the DFT code, with no zero-point terms. A learned potential proposed the structures, r²SCAN+rVV10 converged them, and any other method is a single point on those. This sort of step missed our check against measurements. Against 6 measured barriers to the desorption of H₂ from Si, Ge and diamond, and of HCl and HBr from Ge, with zero-point terms added and the lowest of our mechanisms for each, r²SCAN+rVV10 was off by 0.33 eV on average (15% of their mean size), and too high in 4. On the same structures the error was 0.34 eV (15%) in HSE06-D3(BJ), 0.43 eV (19%) in rev-vdW-DF2, 0.49 eV (21%) in RPBE. Of 8 differences over 0.3 eV between those cases, r²SCAN+rVV10 had the right sign in 8, and was off by 0.63 eV (39%) on average. Most of the references rest on desorption peaks with an assumed prefactor, and are uncertain by about 15%. The largest misses, on diamond, are each for one mechanism. RPBE has no dispersion term, so can put a state that dispersion binds, as it does a large adsorbed molecule, far too high. The methods' agreement is therefore also counted without it. A value “on a cluster” is a hybrid's on the slab, corrected to the named method on a cluster that is cut from it, and so isn't independent of that hybrid's."], "members": [{"member": "Cl* + H* → HCl(g), at the two atoms of one dimer (Si–Cl and Si–H)", "note": "No saddle was found.", "r²SCAN+rVV10": 3.03, "HSE06-D3(BJ)": 2.98, "rev-vdW-DF2": 2.69, "RPBE": 2.38, "ωB97M-V on a cluster": 3.09}, {"member": "H* + H* → H₂(g), at the two atoms of one dimer (Si–H and Si–H)", "r²SCAN+rVV10": 2.67, "HSE06-D3(BJ)": 2.63, "rev-vdW-DF2": 2.45, "RPBE": 2.47, "ωB97M-V on a cluster": 2.87}], "agreement": {"margin": 0.03, "all methods but RPBE and ωB97M-V on a cluster": {"on_each_member's_sign": {"agree": 2, "disagree": 0}, "on_each_pair's_order": {"agree": 1, "disagree": 0}}, "all methods": {"on_each_member's_sign": {"agree": 2, "disagree": 0}, "on_each_pair's_order": {"agree": 0, "disagree": 1}}, "HSE06-D3(BJ) against r²SCAN+rVV10": {"on_each_member's_sign": {"agree": 2, "disagree": 0}, "on_each_pair's_order": {"agree": 1, "disagree": 0}, "mean_difference": -0.045, "mean_absolute_difference_as_percent_of_the_mean_size": 1.6, "mean_absolute_difference_in_changes_between_members_as_percent_of_their_mean_size": 2.8}, "rev-vdW-DF2 against r²SCAN+rVV10": {"on_each_member's_sign": {"agree": 2, "disagree": 0}, "on_each_pair's_order": {"agree": 1, "disagree": 0}, "mean_difference": -0.28, "mean_absolute_difference_as_percent_of_the_mean_size": 9.8, "mean_absolute_difference_in_changes_between_members_as_percent_of_their_mean_size": 33.3}, "RPBE against r²SCAN+rVV10": {"on_each_member's_sign": {"agree": 2, "disagree": 0}, "on_each_pair's_order": {"agree": 0, "disagree": 1}, "mean_difference": -0.425, "mean_absolute_difference_as_percent_of_the_mean_size": 14.9, "mean_absolute_difference_in_changes_between_members_as_percent_of_their_mean_size": 125.0}, "ωB97M-V on a cluster against r²SCAN+rVV10": {"on_each_member's_sign": {"agree": 2, "disagree": 0}, "on_each_pair's_order": {"agree": 1, "disagree": 0}, "mean_difference": 0.13, "mean_absolute_difference_as_percent_of_the_mean_size": 4.6, "mean_absolute_difference_in_changes_between_members_as_percent_of_their_mean_size": 38.9}}}, {"quantity": "the reaction energy, in eV", "methods_and_checks": ["Plane-wave PAW DFT on slabs in the DFT code, with no zero-point terms. A learned potential proposed the structures, r²SCAN+rVV10 converged them, and any other method is a single point on those. This sort of step missed our check against measurements. Against 6 measured barriers to the desorption of H₂ from Si, Ge and diamond, and of HCl and HBr from Ge, with zero-point terms added and the lowest of our mechanisms for each, r²SCAN+rVV10 was off by 0.33 eV on average (15% of their mean size), and too high in 4. On the same structures the error was 0.34 eV (15%) in HSE06-D3(BJ), 0.43 eV (19%) in rev-vdW-DF2, 0.49 eV (21%) in RPBE. Of 8 differences over 0.3 eV between those cases, r²SCAN+rVV10 had the right sign in 8, and was off by 0.63 eV (39%) on average. Most of the references rest on desorption peaks with an assumed prefactor, and are uncertain by about 15%. The largest misses, on diamond, are each for one mechanism. RPBE has no dispersion term, so can put a state that dispersion binds, as it does a large adsorbed molecule, far too high. The methods' agreement is therefore also counted without it. A value “on a cluster” is a hybrid's on the slab, corrected to the named method on a cluster that is cut from it, and so isn't independent of that hybrid's."], "members": [{"member": "Cl* + H* → HCl(g), at the two atoms of one dimer (Si–Cl and Si–H)", "r²SCAN+rVV10": 3.03, "HSE06-D3(BJ)": 2.98, "rev-vdW-DF2": 2.69, "RPBE": 2.38, "ωB97M-V on a cluster": 3.09}, {"member": "H* + H* → H₂(g), at the two atoms of one dimer (Si–H and Si–H)", "r²SCAN+rVV10": 2.17, "HSE06-D3(BJ)": 2.15, "rev-vdW-DF2": 1.83, "RPBE": 1.7, "ωB97M-V on a cluster": 2.26}], "agreement": {"margin": 0.03, "all methods but RPBE and ωB97M-V on a cluster": {"on_each_member's_sign": {"agree": 2, "disagree": 0}, "on_each_pair's_order": {"agree": 1, "disagree": 0}}, "all methods": {"on_each_member's_sign": {"agree": 2, "disagree": 0}, "on_each_pair's_order": {"agree": 1, "disagree": 0}}, "HSE06-D3(BJ) against r²SCAN+rVV10": {"on_each_member's_sign": {"agree": 2, "disagree": 0}, "on_each_pair's_order": {"agree": 1, "disagree": 0}, "mean_difference": -0.035, "mean_absolute_difference_as_percent_of_the_mean_size": 1.3, "mean_absolute_difference_in_changes_between_members_as_percent_of_their_mean_size": 3.5}, "rev-vdW-DF2 against r²SCAN+rVV10": {"on_each_member's_sign": {"agree": 2, "disagree": 0}, "on_each_pair's_order": {"agree": 1, "disagree": 0}, "mean_difference": -0.34, "mean_absolute_difference_as_percent_of_the_mean_size": 13.1, "mean_absolute_difference_in_changes_between_members_as_percent_of_their_mean_size": 0.0}, "RPBE against r²SCAN+rVV10": {"on_each_member's_sign": {"agree": 2, "disagree": 0}, "on_each_pair's_order": {"agree": 1, "disagree": 0}, "mean_difference": -0.56, "mean_absolute_difference_as_percent_of_the_mean_size": 21.5, "mean_absolute_difference_in_changes_between_members_as_percent_of_their_mean_size": 20.9}, "ωB97M-V on a cluster against r²SCAN+rVV10": {"on_each_member's_sign": {"agree": 2, "disagree": 0}, "on_each_pair's_order": {"agree": 1, "disagree": 0}, "mean_difference": 0.075, "mean_absolute_difference_as_percent_of_the_mean_size": 2.9, "mean_absolute_difference_in_changes_between_members_as_percent_of_their_mean_size": 3.5}}}]}